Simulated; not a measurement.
{"material": "HfO2, stress-free", "wanted": "its permittivity, stiffness and piezoelectric constants", "series": ["Fluorite oxides, in a cell of 32 formula units, stress-free: the host changes"], "method": "Plane-wave PAW DFT in our DFT code, at 0 K, in a neutral periodic cell of 32 formula units, Hf32O64, with a smooth cutoff centred at 570 eV (510 in HSE06). Structures were searched with the learned potential PET-MAD, and relaxed on the forces of r²SCAN+rVV10. The cell's edges are relaxed and its angles held, but for the monoclinic one. Values in r²SCAN, PBEsol, LDA and HSE06 are each relaxed again in that functional, on its own lattice. Gaps are between the last filled and the first empty level on four k-points that include Γ, after a search for lower electronic states. Optical permittivities and Born charges are by perturbation theory, on k-points that our DFT code refines. The ions' harmonic response, the stiffness and the Berry phases are by finite differences on the k-point (¼, ¼, ¼), and in HSE06 on those four points.", "definitions": "Permittivities are relative and at fixed strain, stiffnesses are at fixed field, and piezoelectric constants are the proper ones. All are those of one domain, with no part from moving walls, hopping defects or a change of phase. Axes 1, 2 and 3 are x, y and z, which lie along or near each cell's a, b and c. In the polar phase a is the long axis, and c points along the polarisation as counted from the fluorite structure. The tetragonal phase has a cell like the fluorite's, and its fourfold axis is that of its largest shift, which is usually a. d33f is along c, with the plane across it clamped. A mean is a third of the trace. The effective polar frequency is that at which one vibration with all the Born charges' strength would give the ions' part of the permittivity. The shifts are means along axis 3, for a field or a strain along it, and linearity is tested only there. Coordinations are Hoppe's effective ones.", "known_errors": ["Mean errors of r²SCAN+rVV10 against measurements at room temperature, with marks that were set beforehand: monoclinic and polar fluorites' static permittivity, 17% on 4 values (mark 25%); bulk yttria-stabilised zirconia's static permittivity, 21% on 4 values (mark 20%) and 44% on 1 change with doping, which misses; doped tetragonal and cubic films' static permittivity, 41% on 6 values (mark 25%), which misses; yttria-stabilised zirconia's optical permittivity, 9% on 1 value (mark 10%).", "For HfO2 and its alloys alone, the sizes were off by these amounts: static permittivity −31 to +145% (8 values).", "For ZrO2 and its alloys alone, the sizes were off by these amounts: static permittivity −11 to +27% (6 values); optical permittivity +9% (1 value).", "Laboratories differ by up to about half on these permittivities. Stiffnesses, piezoelectric constants, strained films and uncompensated vacancies weren't checked against measurements.", "Against denser k-meshes, in one or two doped cells, the semilocal permittivities, stiffnesses and e33 moved by 0.2% at most, and the shears' e by under 2%, but the one k-point splits tetragonal HfO2's two equal principal values by up to 6%.", "In 16 polar cells VASP, along our DFT code's patterns of shifts, differed on average by 2.9% in the ions' part of ε33, 3.7% in e33 and 0.6% in C33.", "In 3 doped hafnias, the standard deviation between two or three quasi-random arrangements was 0 to 2% in the monoclinic phase's mean static permittivity, 1 to 5% in the polar one's, 18 to 39% in the tetragonal one's and 7 to 43% in e33.", "In 5 doped zirconias, the standard deviation between two or three quasi-random arrangements was 0 to 1% in the monoclinic phase's mean static permittivity, 1 to 10% in the polar one's, 2 to 7% in the tetragonal one's and 3 to 32% in e33."], "doubts": ["Some of these results are doubtful; see the notes after them."], "phases": {"polar orthorhombic (Pca2₁)": {"mean_static_permittivity": {"r²SCAN+rVV10": 20.9, "r²SCAN": 21.6, "PBEsol": 22.3, "LDA": 21.1, "HSE06": 20.8}, "static_permittivity_11_22_33": {"r²SCAN+rVV10": [18.7, 22.8, 21.3], "r²SCAN": [19.2, 23.7, 22.0], "PBEsol": [19.9, 24.7, 22.2], "LDA": [19.0, 23.5, 20.9], "HSE06": [18.4, 22.6, 21.3]}, "mean_optical_permittivity": {"r²SCAN+rVV10": 4.73, "r²SCAN": 4.71, "PBEsol": 5.14, "LDA": 5.16, "HSE06": 4.42}, "e33_C_per_m2": {"r²SCAN+rVV10": -1.4, "r²SCAN": -1.27, "PBEsol": -1.34, "LDA": -1.47, "HSE06": -1.3}, "e31_C_per_m2": {"r²SCAN+rVV10": -1.56, "r²SCAN": -1.81, "PBEsol": -1.53, "LDA": -1.27, "HSE06": -1.84}, "e32_C_per_m2": {"r²SCAN+rVV10": -1.44, "r²SCAN": -1.45, "PBEsol": -1.4, "LDA": -1.36, "HSE06": -1.4}, "e15_C_per_m2": {"r²SCAN+rVV10": -0.23, "r²SCAN": -0.29, "PBEsol": -0.23, "LDA": -0.16, "HSE06": -0.3}, "e24_C_per_m2": {"r²SCAN+rVV10": 0.64, "r²SCAN": 0.63, "PBEsol": 0.68, "LDA": 0.71, "HSE06": 0.54}, "d33_pm_per_V": {"r²SCAN+rVV10": -2.1, "r²SCAN": -1.6, "PBEsol": -2.0, "LDA": -2.5, "HSE06": -1.7}, "d31_pm_per_V": {"r²SCAN+rVV10": -2.4, "r²SCAN": -3.5, "PBEsol": -2.5, "LDA": -1.4, "HSE06": -3.7}, "d32_pm_per_V": {"r²SCAN+rVV10": -1.8, "r²SCAN": -1.7, "PBEsol": -1.9, "LDA": -1.8, "HSE06": -1.5}, "d15_pm_per_V": {"r²SCAN+rVV10": -2.3, "r²SCAN": -3.1, "PBEsol": -2.4, "LDA": -1.6, "HSE06": -3.2}, "d24_pm_per_V": {"r²SCAN+rVV10": 6.4, "r²SCAN": 6.5, "PBEsol": 7.5, "LDA": 7.3, "HSE06": 5.4}, "d33f_pm_per_V": {"r²SCAN+rVV10": -3.42, "r²SCAN": -3.1, "PBEsol": -3.42, "LDA": -3.64, "HSE06": -3.11}, "C11_C22_C33_GPa": {"r²SCAN+rVV10": [414, 420, 408], "r²SCAN": [391, 418, 411], "PBEsol": [395, 400, 390], "LDA": [434, 420, 404], "HSE06": [385, 425, 417]}, "C23_C13_C12_GPa": {"r²SCAN+rVV10": [135, 121, 160], "r²SCAN": [134, 112, 149], "PBEsol": [132, 120, 155], "LDA": [141, 136, 174], "HSE06": [134, 109, 146]}, "C44_C55_C66_GPa": {"r²SCAN+rVV10": [99, 100, 143], "r²SCAN": [98, 94, 138], "PBEsol": [92, 93, 135], "LDA": [97, 103, 145], "HSE06": [100, 93, 137]}, "Hill_bulk_and_shear_moduli_GPa": {"r²SCAN+rVV10": [230, 122], "r²SCAN": [223, 119], "PBEsol": [222, 114], "LDA": [239, 121], "HSE06": [222, 120]}, "gap_eV": {"r²SCAN+rVV10": 4.98, "r²SCAN": 4.98, "PBEsol": 4.38, "LDA": 4.37, "HSE06": 6.14}, "lattice_constants_A": {"r²SCAN+rVV10": [5.231, 5.019, 5.043], "r²SCAN": [5.247, 5.03, 5.059], "PBEsol": [5.228, 5.018, 5.042], "LDA": [5.182, 4.977, 4.997], "HSE06": [5.245, 5.034, 5.061]}, "what_explains_them_in_r²SCAN+rVV10": {"volume_per_cation_site_A3": 33.1, "density_g_per_cm3": 10.56, "by_element": {"Hf": {"coordination": 6.8, "bond_A": 2.132, "bader_charge_e": 2.73, "mean_born_charge_e": 5.21, "shift_against_O_pm_per_MV_per_cm": 0.66, "shift_against_O_pm_per_percent_of_strain": -1.02}, "O": {"coordination": 3.4, "bond_A": 2.131, "bader_charge_e": -1.37, "mean_born_charge_e": -2.6}}, "anions'_mean_polar_shift_A": 0.287, "effective_polar_frequency_per_cm": 312, "ions'_part_of_the_permittivity_33": {"linear": 16.6, "between fields of ±1 MV/cm": 16.6}, "with_the_ions_clamped": {"e33_C_per_m2": 0.62, "C33_GPa": 455}, "ions'_part_of_e33_C_per_m2": {"linear": -2.02, "between strains of ±0.5%": -2.02}}}, "tetragonal (P4₂/nmc)": {"mean_static_permittivity": {"r²SCAN+rVV10": 79.6, "r²SCAN": 122.1, "PBEsol": 85.4, "LDA": 56.2, "HSE06": 81.3}, "static_permittivity's_principal_values": {"r²SCAN+rVV10": [16.8, 109.0, 113.0], "r²SCAN": [16.7, 169.6, 180.0], "PBEsol": [17.9, 116.2, 122.2], "LDA": [18.1, 74.1, 76.4], "HSE06": [17.1, 113.3, 113.3]}, "mean_optical_permittivity": {"r²SCAN+rVV10": 4.77, "r²SCAN": 4.74, "PBEsol": 5.18, "LDA": 5.22, "HSE06": 4.47}, "Hill_bulk_and_shear_moduli_GPa": {"r²SCAN+rVV10": [210, 74]}, "gap_eV": {"r²SCAN+rVV10": 5.21, "r²SCAN": 5.26, "PBEsol": 4.57, "LDA": 4.47, "HSE06": 6.34}, "lattice_constants_A": {"r²SCAN+rVV10": [5.177, 5.046, 5.046], "r²SCAN": [5.201, 5.058, 5.058], "PBEsol": [5.168, 5.045, 5.045], "LDA": [5.102, 5.003, 5.003], "HSE06": [5.187, 5.058, 5.058]}, "share_of_Hf_and_Zr_with_eight_bonds_of_those_that_vacancies_allow": {"r²SCAN+rVV10": 1.0, "r²SCAN": 1.0, "PBEsol": 1.0, "LDA": 1.0, "HSE06": 1.0}, "what_explains_them_in_r²SCAN+rVV10": {"volume_per_cation_site_A3": 32.95, "density_g_per_cm3": 10.606, "by_element": {"Hf": {"coordination": 6.6, "bond_A": 2.14, "bader_charge_e": 2.74, "mean_born_charge_e": 5.28, "shift_against_O_pm_per_MV_per_cm": 4.15}, "O": {"coordination": 3.3, "bond_A": 2.14, "bader_charge_e": -1.37, "mean_born_charge_e": -2.64}}, "anions'_mean_tetragonal_shift_along_a_b_c_A": [0.27, 0.0, 0.0], "effective_polar_frequency_per_cm": 146, "ions'_part_of_the_permittivity_33": {"linear": 106.1, "between fields of ±1 MV/cm": 102.5}}}, "monoclinic (P2₁/c)": {"mean_static_permittivity": {"r²SCAN+rVV10": 17.3, "r²SCAN": 17.6, "PBEsol": 18.2, "LDA": 17.5, "HSE06": 17.0}, "static_permittivity's_principal_values": {"r²SCAN+rVV10": [14.2, 18.0, 19.7], "r²SCAN": [14.6, 18.3, 20.1], "PBEsol": [14.9, 18.8, 21.0], "LDA": [14.2, 18.1, 20.1], "HSE06": [14.3, 17.4, 19.2]}, "mean_optical_permittivity": {"r²SCAN+rVV10": 4.58, "r²SCAN": 4.55, "PBEsol": 4.95, "LDA": 4.98, "HSE06": 4.27}, "Hill_bulk_and_shear_moduli_GPa": {"r²SCAN+rVV10": [192, 105]}, "gap_eV": {"r²SCAN+rVV10": 4.59, "r²SCAN": 4.59, "PBEsol": 3.97, "LDA": 3.94, "HSE06": 5.72}, "lattice_constants_A": {"r²SCAN+rVV10": [5.261, 5.09, 5.184], "r²SCAN": [5.295, 5.113, 5.182], "PBEsol": [5.272, 5.098, 5.175], "LDA": [5.215, 5.048, 5.142], "HSE06": [5.302, 5.127, 5.174]}, "what_explains_them_in_r²SCAN+rVV10": {"angles_deg": [90.0, 90.0, 99.3], "volume_per_cation_site_A3": 34.25, "density_g_per_cm3": 10.206, "by_element": {"Hf": {"coordination": 6.7, "bond_A": 2.126, "bader_charge_e": 2.72, "mean_born_charge_e": 5.14, "shift_against_O_pm_per_MV_per_cm": 0.49}, "O": {"coordination": 3.5, "bond_A": 2.127, "bader_charge_e": -1.36, "mean_born_charge_e": -2.57}}, "effective_polar_frequency_per_cm": 346, "ions'_part_of_the_permittivity_33": {"linear": 13.3, "between fields of ±1 MV/cm": 13.3}}}}, "r²SCAN+rVV10_structure_of_the_polar_phase": {"cell_A": [[10.462, 0.0, 0.0], [0.0, 10.037, 0.0], [0.0, 0.0, 10.087]], "fractional_positions": {"Hf": "0.9837 0.9912 0.0001; 0.9837 0.9912 0.5001; 0.0163 0.7588 0.7501; 0.0163 0.7588 0.2501; 0.9837 0.4912 0.0001; 0.9837 0.4912 0.5001; 0.0163 0.2588 0.7501; 0.0163 0.2588 0.2501; 0.7663 0.9912 0.7501; 0.7663 0.9912 0.2501; 0.7337 0.7588 0.0001; 0.7337 0.7588 0.5000; 0.7663 0.4912 0.7501; 0.7663 0.4912 0.2501; 0.7337 0.2587 0.0001; 0.7337 0.2587 0.5000; 0.4837 0.9912 0.0001; 0.4837 0.9912 0.5001; 0.5163 0.7588 0.7501; 0.5163 0.7588 0.2501; 0.4837 0.4912 0.0001; 0.4837 0.4912 0.5001; 0.5163 0.2588 0.7501; 0.5163 0.2588 0.2501; 0.2663 0.9912 0.7501; 0.2663 0.9912 0.2501; 0.2337 0.7587 0.0000; 0.2337 0.7587 0.5000; 0.2663 0.4912 0.7501; 0.2663 0.4912 0.2501; 0.2337 0.2587 0.0000; 0.2337 0.2588 0.5000", "O": "0.8672 0.8547 0.8749; 0.8828 0.8548 0.6249; 0.8672 0.8547 0.3749; 0.8828 0.8548 0.1249; 0.9344 0.5889 0.8183; 0.8157 0.5889 0.5683; 0.9344 0.5889 0.3183; 0.8157 0.5889 0.0683; 0.8672 0.3547 0.8749; 0.8828 0.3548 0.6249; 0.8672 0.3547 0.3749; 0.8828 0.3548 0.1249; 0.9344 0.0889 0.8183; 0.8157 0.0889 0.5683; 0.9344 0.0889 0.3183; 0.8157 0.0889 0.0683; 0.6172 0.8953 0.8750; 0.6329 0.8952 0.6250; 0.6172 0.8953 0.3750; 0.6329 0.8953 0.1250; 0.6843 0.6611 0.8182; 0.5656 0.6611 0.5683; 0.6843 0.6611 0.3182; 0.5656 0.6611 0.0683; 0.6172 0.3953 0.8750; 0.6328 0.3952 0.6250; 0.6172 0.3953 0.3750; 0.6329 0.3952 0.1250; 0.6843 0.1611 0.8182; 0.5656 0.1611 0.5683; 0.6843 0.1611 0.3182; 0.5657 0.1611 0.0683; 0.3672 0.8547 0.8749; 0.3828 0.8548 0.6249; 0.3672 0.8547 0.3749; 0.3828 0.8548 0.1249; 0.4344 0.5889 0.8183; 0.3157 0.5889 0.5683; 0.4344 0.5889 0.3183; 0.3157 0.5889 0.0683; 0.3672 0.3547 0.8749; 0.3828 0.3548 0.6249; 0.3672 0.3547 0.3749; 0.3828 0.3548 0.1249; 0.4344 0.0889 0.8183; 0.3157 0.0889 0.5683; 0.4344 0.0889 0.3183; 0.3157 0.0889 0.0683; 0.1172 0.8953 0.8750; 0.1329 0.8952 0.6250; 0.1172 0.8953 0.3750; 0.1329 0.8952 0.1250; 0.1843 0.6611 0.8182; 0.0657 0.6611 0.5683; 0.1843 0.6611 0.3182; 0.0657 0.6611 0.0683; 0.1172 0.3953 0.8750; 0.1329 0.3952 0.6250; 0.1172 0.3953 0.3750; 0.1329 0.3952 0.1250; 0.1843 0.1611 0.8182; 0.0657 0.1611 0.5683; 0.1843 0.1611 0.3182; 0.0656 0.1611 0.0683"}}, "notes_on_the_results": {"doubts": ["The methods disagree widely on the tetragonal phase's mean static permittivity: from 56.2 to 122.1."]}, "run_times": ["one phase's search with PET-MAD, and its r²SCAN+rVV10 relaxations in our DFT code, 3 runs (96 atoms): 83 to 106 s each on 4 vCPUs (AMD EPYC).", "r²SCAN+rVV10 relaxations and responses to fields and strains, for 3 phases, in our DFT code (96 atoms): 7,428 s on 8 vCPUs (AMD EPYC).", "the phases relaxed again in r²SCAN, in our DFT code, with steps from PET-MAD (96 atoms): 225 s on 4 vCPUs (AMD EPYC).", "r²SCAN relaxations and responses to fields and strains, for 3 phases, in our DFT code (96 atoms): 127 s on one H200.", "the phases relaxed again in PBEsol, in our DFT code, with steps from PET-MAD (96 atoms): 128 s on 4 vCPUs (AMD EPYC).", "PBEsol relaxations and responses to fields and strains, for 3 phases, in our DFT code (96 atoms): 98 s on one H100.", "the phases relaxed again in LDA, in our DFT code, with steps from PET-MAD (96 atoms): 169 s on 4 vCPUs (AMD EPYC).", "LDA relaxations and responses to fields and strains, for 3 phases, in our DFT code (96 atoms): 96 s on one H200.", "HSE06 relaxations and responses to fields and strains, for 3 phases, in our DFT code (96 atoms): 474 s on one H200."]}